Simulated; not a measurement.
{"formula": "HgZr4S8", "space_group": "R-3m", "property": "spin–orbit splittings at the band edges", "method": {"name": "r²SCAN with spin–orbit coupling", "program": "dft", "known_error": "In our tests on 11 semiconductors with no atom heavier than tellurium, r²SCAN's split-off energies were typically 5% under the measured ones (in Carrier and Wei, arXiv:cond-mat/0403409), while its gaps are usually too narrow, and its spin splittings have had only one test against measurement (Sakano et al., arXiv:1205.3005)."}, "notes": ["The bands, and so the gap, were made self-consistent with spin–orbit coupling, with no atom moved.", "The crystal has an inversion, which with time reversal keeps every level twofold, so no band's spins are split.", "Coordinates of k are in the reciprocal axes of the conventional cell."], "caution": "The crystal's structure or ground state is in some doubt; see the notes after the results.", "values": {"r²SCAN_gap_without_the_coupling_eV": 0.15, "r²SCAN_gap_with_the_coupling_eV": 0.14, "valence_top_at": "zone-boundary point k = (0, 0, 1.5)", "conduction_bottom_at": "zone-boundary point k = (0, 0, 1.5)", "valence_spin_splitting_meV": 0, "valence_spin_splitting_coefficient_α_eV_Å": 0, "conduction_spin_splitting_meV": 0, "conduction_spin_splitting_coefficient_α_eV_Å": 0}, "structure": {"cell": {"a": 7.339, "c": 23.946}, "sites": [["Hg", "3a", 0, 0, 0], ["Zr", "3b", 0, 0, 0.5], ["Zr", "9d", 0.5, 0, 0.5], ["S", "6c", 0, 0, 0.2272], ["S", "18h", 0.1664, 0.8336, 0.1061]], "relaxed_in": "r²SCAN+rVV10", "starting_structure": "a calculated one from the Alexandria database"}, "ground_state": {"method": "r²SCAN+rVV10", "program": "dft", "energy_above_hull_meV_per_atom": 71, "magnetic_order": "none"}, "notes_on_the_results": {"notes": ["Without the coupling, the conduction edge at the zone-boundary point k = (0, 0, 1.5) has three levels within 2.2 meV. With it, the second pair of levels there lies 4.3 meV higher than the first, and the third 6.7 meV higher. The closest fit to one threefold level has a split-off energy of 5.2 meV. That doesn't count as a value, since unrelated levels can fit so small an energy by chance.", "Without the coupling, the valence edge isn't a threefold level that lies clear of the other bands, so it gets no split-off energy.", "The remaining notes are on the crystal's structure and ground state.", "The crystal's strongest bonds, judged by their lengths, formed layers before its relaxation, and now form a three-dimensional network.", "In r²SCAN+rVV10, a gap as narrow as this crystal's is often half the real one, or less."]}, "run_times": {"this_property": ["r²SCAN single point, 2 runs (13 atoms): 9 s (25 k-points) and 17 s (100 k-points) on 4 vCPUs (Intel Xeon).", "r²SCAN single point with band energies (13 atoms, 100 k-points, bands at 50 k-points): 7 s on 16 vCPUs (Intel Xeon).", "r²SCAN single point with band energies, 2 runs (13 atoms, 100 k-points): 16 s (bands at 10 k-points) and 22 s (bands at 22 k-points) on 4 vCPUs (Intel Xeon).", "r²SCAN+SOC single point with band energies (13 atoms, 50 k-points, with a search for the band edges over many further k-points): 18 s on 16 vCPUs (Intel Xeon).", "Together these used 11 vCPU-minutes."]}}